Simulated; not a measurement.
{"formula": "Na2SrAl4Si4O16", "space_group": "Iba2", "property": "spin–orbit splittings at the band edges", "method": {"name": "r²SCAN with spin–orbit coupling", "program": "dft", "known_error": "In our tests on 11 semiconductors with no atom heavier than tellurium, r²SCAN's split-off energies were typically 5% under the measured ones (in Carrier and Wei, arXiv:cond-mat/0403409), while its gaps are usually too narrow, and its spin splittings have had only one test against measurement (Sakano et al., arXiv:1205.3005)."}, "notes": ["The bands, and so the gap, were made self-consistent with spin–orbit coupling, with no atom moved.", "The remaining notes are on the crystal's structure and ground state.", "The gap in r²SCAN is typically 20 to 30% too narrow, by our tests."], "structure": {"cell": {"a": 8.416, "b": 9.863, "c": 16.753}, "sites": [["Na", "8c", 0.0385, 0.177, 0], ["Sr", "4a", 0, 0, 0.2503], ["Al", "8c", 0.0692, 0.3078, 0.3411], ["Al", "8c", 0.2232, 0.4527, 0.0936], ["Si", "8c", 0.0758, 0.2998, 0.6585], ["Si", "8c", 0.237, 0.4475, 0.9062], ["O", "8c", 0.0028, 0.2799, 0.7464], ["O", "8c", 0.0529, 0.354, 0.0939], ["O", "8c", 0.0779, 0.357, 0.9083], ["O", "8c", 0.1143, 0.1427, 0.3735], ["O", "8c", 0.1197, 0.1458, 0.6305], ["O", "8c", 0.2169, 0.0038, 0.4964], ["O", "8c", 0.2249, 0.405, 0.6567], ["O", "8c", 0.2265, 0.4235, 0.3459]], "relaxed_in": "r²SCAN", "starting_structure": "a measured one from the Crystallography Open Database"}, "values": {"r²SCAN_gap_without_the_coupling_eV": 5.49, "r²SCAN_gap_with_the_coupling_eV": 5.49, "valence_top_at": "Γ", "conduction_bottom_at": "Γ", "valence_spin_splitting_meV": 0, "valence_spin_splitting_coefficient_α_eV_Å": "under 0.05", "conduction_spin_splitting_meV": 0, "conduction_spin_splitting_coefficient_α_eV_Å": "under 0.05"}, "ground_state": {"method": "r²SCAN", "program": "dft", "energy_above_hull_meV_per_atom": 0, "magnetic_order": "none"}, "notes_on_the_results": {"notes": ["Without the coupling, neither edge is a threefold level that lies clear of the other bands, so no split-off energy is given.", "Spins at the valence edge: the band's two branches lie within 1 meV of each other. Near Γ they have no splitting that is linear in k, or one with a coefficient under 0.05 eV Å. The fit gives about 0.006, which is too small to be resolved here.", "Spins at the conduction edge: the band's two branches lie within 1 meV of each other. Near Γ they have no splitting that is linear in k, or one with a coefficient under 0.05 eV Å."]}, "run_times": {"this_property": ["r²SCAN+SOC single point with band energies (54 atoms, 16 k-points, with a search for the band edges over many further k-points): 2.5 min on 16 vCPUs (AMD EPYC)."]}}